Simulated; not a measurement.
{"what": "The passage of one Mn atom through monolayer 1T-HfS₂ with one S vacancy in the upper face.", "series": ["Metals through monolayer 1T-HfS₂ with one S vacancy in the upper face (the metal changes)", "Mn through openings in monolayer 1T-HfS₂ (the opening changes)", "Mn through sheets with one chalcogen vacancy in the upper face (the sheet changes)"], "method": "Plane-wave PAW DFT in our DFT code, with a smooth cutoff about 480 eV, Gaussian smearing of 0.01 eV, a dipole correction and a search for lower electronic states at each minimum and top. Structures, and every value that names no other method, are from r²SCAN+rVV10 on Γ alone, at its own lattice constant. The values of HSE06+rVV10, rev-vdW-DF2, RPBE are single points at those structures, and not their own minima or saddles. HSE06's rVV10 has our DFT code's own fitted damping. RPBE has no dispersion. Each value under energies includes the change that r²SCAN+rVV10 gave on a Γ-centred 3×3 k-mesh. The periodic cell is neutral, with one guest, and the sheet free-standing, with no substrate, metal film or field. Energies are static, with no zero-point or thermal terms, and with collinear spin and no spin–orbit coupling.", "search": "The learned potential PET-MAD-S 1.6 proposed the structures: it dropped the atom on up to ten spots of each face (or of one, where they're alike) and put it at 16 random places in the sheet, all within 2.7 Å of the defect's middle, and relaxed 14 ways through, of which 1 had its minima relaxed in DFT. The minima and tops given here were then relaxed in r²SCAN+rVV10, with every atom free and the cell fixed, the tops by a climbing elastic band. The atom was also dropped into the widest channel in r²SCAN+rVV10 itself. The path is the lowest over all those hops, which may be joined through copies by symmetry. Hops that looked far lower than the highest weren't climbed. No path was tried on which the atom stays behind in place of one of the sheet's, so a lower route may exist.", "lab_check": "The barriers are unchecked, as we found no measured one for a metal's passage through a known opening. Against related measurements, mostly on supported sheets or bulk crystals, r²SCAN+rVV10 missed two of our marks. Taking a top under the free atom's energy plus 0.3 eV as passable, it gave 4 of 5 reported outcomes (3 of them inferred with DFT's help), but not the only one that was blocked, Au at bilayer silica. For K on graphene it gave a binding 46% (0.46 eV) stronger, and a height just over 7% lower, than those on graphite, against marks of 25% and 7%. It met our marks on 6 bond lengths in graphene's holes (1.2% off on average; 4 are EXAFS fits of N-doped carbon powders) and on adatoms' sites and magnetism (5 of 6 right, but not Co's site).", "known_errors": "The search can miss a lower path or minimum. A second one, with other random starts and twice the effort, moved 5 of 58 random cases' barriers by over 0.1 eV: one down by 0.4 eV (53%), and four up by 8 to 14%. Another learned potential led DFT to a barrier over 0.1 eV lower in 2 of 27 (by 4 to 5%), and to such a deeper minimum in 1 of 28 (by 7% of its binding). Cells about twice as large moved 10 barriers by 0.05 eV on average (1.5% of their mean, but 45% of the smallest), and their binding energies by up to 7%, though the cases that depend most on the k-mesh weren't among them. In 4 cases VASP, on the same structures, differed by up to 0.02 eV in the barrier (at most 8%) and up to 0.13 eV in the binding energy (29% of that one).", "definitions": "A minimum counts if the guest has pulled none of the sheet's atoms from its place and lies within 3.5 Å of the defect's axis, or else only where no other was found. A landing is the lowest such one that an atom dropped from that side relaxed into, which can lie within the sheet, or at which the proposed paths stopped at over 1.9 Å from the middle on that side, if the way from there has the same top. A barrier is the path's top over that landing, so it leaves out the energy to get away again afterwards. The binding energy is the free atom's and the empty sheet's, less that of the deepest minimum that counts, which needn't lie on the path. A height is over the sheet's middle plane, as that lies about the atom. The solid metal is Mn started in its antiferromagnetic γ form, which in r²SCAN+rVV10 slides to bcc.", "empty_sheet": {"cell": "Hf16S31", "unstrained_lattice_constant_A": 3.633, "faces_are_alike": false, "widest_straight_channel_radius_to_the_nuclei_A": 2.03, "cell_moment_muB": {"r²SCAN+rVV10": 0.0, "HSE06+rVV10": 0.0, "rev-vdW-DF2": 0.0, "RPBE": 0.0}, "highest_filled_and_lowest_empty_level_from_the_upper_vacuum_eV": {"r²SCAN+rVV10": [-5.13, -4.97], "HSE06+rVV10": [-5.17, -4.81]}, "about": "This is the lowest form that was found from starts near the plain cut. One whose atoms have hopped to other sites could be lower.", "largest_move_as_the_opening_relaxed_A": 0.41}, "free_atom_moment_muB": {"r²SCAN+rVV10": 5.0, "HSE06+rVV10": 5.0, "rev-vdW-DF2": 5.0, "RPBE": 5.0}, "energies": {"barrier_from_above_eV": {"r²SCAN+rVV10": 2.17, "HSE06+rVV10": 2.4, "rev-vdW-DF2": 1.73, "RPBE": 2.1}, "barrier_from_below_eV": {"r²SCAN+rVV10": 2.25, "HSE06+rVV10": 2.15, "rev-vdW-DF2": 2.2, "RPBE": 2.44}, "binding_energy_eV": {"r²SCAN+rVV10": 2.77, "HSE06+rVV10": 2.13, "rev-vdW-DF2": 3.04, "RPBE": 2.47}, "top_over_the_free_atom_eV": {"r²SCAN+rVV10": -0.52, "HSE06+rVV10": 0.02, "rev-vdW-DF2": -0.85, "RPBE": -0.03}, "deepest_minimum_over_the_solid_metal_eV": {"r²SCAN+rVV10": 0.68}, "top_over_the_solid_metal_eV": {"r²SCAN+rVV10": 2.94}, "deepest_minimum_over_an_adatom_on_the_perfect_sheet_eV": {"r²SCAN+rVV10": -0.45, "HSE06+rVV10": -0.29, "rev-vdW-DF2": -0.48, "RPBE": -0.44}, "top_over_an_adatom_on_the_perfect_sheet_eV": {"r²SCAN+rVV10": 1.8, "HSE06+rVV10": 1.86, "rev-vdW-DF2": 1.71, "RPBE": 1.99}}, "agreement": {"barrier_from_above": "The 4 functionals span 0.67 eV (31% of r²SCAN+rVV10's value), and agree on the sign.", "binding_energy": "The 4 functionals span 0.91 eV (33% of r²SCAN+rVV10's value), and agree on the sign.", "top_over_the_free_atom": "The 4 functionals span 0.87 eV (167% of r²SCAN+rVV10's value), and differ in sign."}, "rates": {"about": "log₁₀ of the passages a second of an atom at the upper landing, by Arrhenius's law with an assumed, and not calculated, attempt frequency of 10¹³ per second. It leaves out getting away on the far side, and the atom's leaving by easier ways.", "at_100_C": {"r²SCAN+rVV10": -16.3, "HSE06+rVV10": -19.4, "rev-vdW-DF2": -10.4, "RPBE": -15.4, "spread_in_decades": 9.0}, "at_400_C": {"r²SCAN+rVV10": -3.2, "HSE06+rVV10": -5.0, "rev-vdW-DF2": 0.0, "RPBE": -2.7, "spread_in_decades": 5.0}}, "landing_from_above": {"height_A": 2.05, "nearest_neighbours_A": {"S": [2.41, 2.41], "Hf": [2.9, 2.9]}, "guest_hirshfeld_moment_muB": 4.33, "guest_bader_charge_e": 0.42, "largest_move_of_a_sheet_atom_A": 0.3, "cell_moment_muB": {"r²SCAN+rVV10": 3.0, "HSE06+rVV10": 3.0, "rev-vdW-DF2": 3.0, "RPBE": 3.0}, "about_the_moments": "On the finer k-mesh r²SCAN+rVV10 gives the cell 4.11 μB, so these moments, and the splitting of any levels, come partly from the coarser one.", "highest_filled_and_lowest_empty_level_from_the_upper_vacuum_eV": {"r²SCAN+rVV10": [-4.93, -4.75], "HSE06+rVV10": [-4.96, -4.57]}}, "landing_from_below": {"height_A": -1.77, "nearest_neighbours_A": {"S": [2.23, 2.23, 2.23], "Hf": [2.81, 2.82, 2.82]}, "guest_hirshfeld_moment_muB": 3.15, "guest_bader_charge_e": 0.52, "largest_move_of_a_sheet_atom_A": 0.24, "cell_moment_muB": {"r²SCAN+rVV10": 1.0, "HSE06+rVV10": 1.0, "rev-vdW-DF2": 1.0, "RPBE": 1.0}, "about_the_moments": "On the finer k-mesh r²SCAN+rVV10 gives the cell 1.44 μB, so these moments, and the splitting of any levels, come partly from the coarser one.", "highest_filled_and_lowest_empty_level_from_the_upper_vacuum_eV": {"r²SCAN+rVV10": [-5.27, -5.08], "HSE06+rVV10": [-5.34, -4.93]}}, "top_of_the_path": {"height_A": 0.45, "nearest_neighbours_A": {"S": [2.57, 2.62, 2.62], "Hf": [2.61, 2.61, 2.65]}, "guest_hirshfeld_moment_muB": 3.96, "guest_bader_charge_e": 0.3, "largest_move_of_a_sheet_atom_A": 0.17, "cell_moment_muB": {"r²SCAN+rVV10": 3.0, "HSE06+rVV10": 5.0, "rev-vdW-DF2": 3.0, "RPBE": 3.0}, "about_the_moments": "On the finer k-mesh r²SCAN+rVV10 gives the cell 3.22 μB, so these moments, and the splitting of any levels, come partly from the coarser one.", "highest_filled_and_lowest_empty_level_from_the_upper_vacuum_eV": {"r²SCAN+rVV10": [-5.23, -5.09], "HSE06+rVV10": [-5.24, -4.93]}, "energy_of_bending_the_sheet_alone_eV": 0.33}, "path": {"about": "From above to below, in r²SCAN+rVV10, without the finer mesh. Energies count from the landing from above, and the images' include the smearing's entropy.", "steps": [{"minimum_eV": 0.0, "height_A": 2.05, "nearest_neighbours_A": {"S": [2.41, 2.41], "Hf": [2.9, 2.9]}}, {"hop": "climbed", "top_eV": 2.1, "images_height_A": [2.05, 2.01, 1.99, 1.94, 1.45, 0.45, -0.4, -1.27, -1.78], "images_eV": [0.0, 0.24, 0.24, 0.34, 1.13, 2.1, 1.87, 0.36, -0.1], "images_cell_moment_muB": [3.0, 3.0, 3.0, 3.0, 3.0, 3.0, 3.0, 1.0, 1.0]}, {"minimum_eV": -0.1, "height_A": -1.77, "nearest_neighbours_A": {"S": [2.23, 2.23, 2.23], "Hf": [2.81, 2.82, 2.82]}}], "crosses_this_far_from_the_axis_A": 0.0}, "structures": {"about": "Cartesian positions in Å, from r²SCAN+rVV10, of the guest and of 24 of the sheet's atoms about its way.", "cell": [[14.533, 0.0, 0.0], [-7.267, 12.586, 0.0], [0.0, 0.0, 17.0]], "empty": ["Hf -2.09 1.21 -0.27", "S -1.76 -1.01 -1.39", "S -1.82 3.06 1.38", "S -3.79 2.19 -1.58", "Hf 0.00 -2.41 -0.27", "S 1.74 -3.10 1.38", "S 0.00 -4.37 -1.58", "Hf 2.09 1.21 -0.27", "S 3.56 0.04 1.38", "S 1.76 -1.01 -1.39", "Hf 0.00 4.20 0.01", "S 1.82 3.06 1.38", "S 0.00 2.03 -1.39", "S -1.83 5.25 -1.41", "Hf 3.64 -2.10 0.01", "S 3.63 -4.21 -1.41", "S 5.46 -1.04 -1.41", "S 3.79 2.19 -1.58", "S 1.83 5.25 -1.41", "S -3.56 0.04 1.38", "S -5.46 -1.04 -1.41", "Hf -3.64 -2.10 0.01", "S -1.74 -3.10 1.38", "S -3.63 -4.21 -1.41"], "landing_from_above": ["Mn 1.26 -0.73 1.84", "Hf -1.96 1.13 -0.15", "S -1.84 -0.99 -1.51", "S -1.77 3.06 1.44", "S -3.72 2.15 -1.40", "Hf 0.00 -2.16 -0.34", "S 1.77 -3.04 1.40", "S 0.03 -4.34 -1.49", "Hf 1.87 1.08 -0.34", "S 3.52 -0.01 1.40", "S 1.87 -1.08 -1.67", "Hf 0.01 4.21 0.00", "S 1.78 3.00 1.34", "S -0.06 2.09 -1.51", "S -1.86 5.23 -1.38", "Hf 3.66 -2.11 -0.13", "S 3.63 -4.26 -1.45", "S 5.50 -1.02 -1.45", "S 3.77 2.14 -1.49", "S 1.84 5.23 -1.42", "S -3.54 0.00 1.44", "S -5.46 -1.01 -1.38", "Hf -3.64 -2.11 0.00", "S -1.71 -3.04 1.35", "S -3.61 -4.21 -1.42"], "landing_from_below": ["Mn 0.00 0.00 -1.89", "Hf -1.97 1.14 -0.24", "S -1.91 -1.10 -1.56", "S -1.80 3.05 1.40", "S -3.72 2.15 -1.53", "Hf 0.00 -2.28 -0.24", "S 1.74 -3.09 1.40", "S 0.00 -4.30 -1.53", "Hf 1.97 1.14 -0.24", "S 3.54 0.04 1.40", "S 1.91 -1.10 -1.56", "Hf 0.00 4.19 0.02", "S 1.80 3.05 1.40", "S 0.00 2.21 -1.56", "S -1.83 5.27 -1.40", "Hf 3.62 -2.09 0.02", "S 3.64 -4.22 -1.40", "S 5.48 -1.04 -1.40", "S 3.73 2.15 -1.53", "S 1.83 5.27 -1.40", "S -3.54 0.04 1.40", "S -5.48 -1.04 -1.40", "Hf -3.62 -2.09 0.02", "S -1.74 -3.09 1.40", "S -3.64 -4.22 -1.40"], "top_of_the_path": ["Mn 0.02 -0.01 0.44", "Hf -2.20 1.27 -0.23", "S -1.71 -0.99 -1.27", "S -1.86 3.12 1.40", "S -3.87 2.23 -1.59", "Hf -0.01 -2.54 -0.20", "S 1.77 -3.18 1.43", "S 0.00 -4.47 -1.60", "Hf 2.20 1.28 -0.20", "S 3.64 0.06 1.43", "S 1.71 -0.99 -1.23", "Hf 0.01 4.21 0.04", "S 1.86 3.14 1.43", "S 0.00 1.97 -1.27", "S -1.81 5.24 -1.43", "Hf 3.65 -2.11 0.07", "S 3.63 -4.18 -1.42", "S 5.43 -1.05 -1.42", "S 3.87 2.23 -1.60", "S 1.80 5.24 -1.44", "S -3.63 0.05 1.40", "S -5.45 -1.05 -1.43", "Hf -3.64 -2.11 0.04", "S -1.78 -3.18 1.43", "S -3.64 -4.18 -1.44"]}, "run_times": ["relaxation with r²SCAN+rVV10 in our DFT code (3 atoms): 8 s on 8 vCPUs (AMD EPYC).", "starting structures, relaxed by the learned potential PET-MAD-S 1.6 (47 atoms): 39 s on 4 vCPUs (AMD EPYC).", "r²SCAN+rVV10 relaxations in our DFT code, with searches for lower electronic states, 23 runs (47 to 48 atoms): 51 to 528 s each on 16 vCPUs (AMD EPYC).", "a search for resting places and paths, by the learned potential PET-MAD-S 1.6 (48 atoms): 737 s on 8 vCPUs (Intel Xeon).", "r²SCAN+rVV10 climbing elastic band in our DFT code, with a search for lower electronic states at its top (48 atoms): 1,609 s on 16 vCPUs (Intel Xeon).", "single points in our DFT code, with searches for lower electronic states, by r²SCAN+rVV10, rev-vdW-DF2, RPBE, 5 runs (1 to 48 atoms): 38 to 2,384 s each on 16 vCPUs (AMD EPYC, Intel Xeon).", "HSE06+rVV10 single point in our DFT code, started from r²SCAN+rVV10's, with searches for lower electronic states, 3 runs (48 atoms): 381 to 1,933 s each on 16 vCPUs (AMD EPYC, Intel Xeon).", "single points in our DFT code, with searches for lower electronic states, by r²SCAN+rVV10 (47 atoms): 358 s on 16 vCPUs (Intel Xeon).", "HSE06+rVV10 single point in our DFT code, started from r²SCAN+rVV10's, with searches for lower electronic states, 2 runs (1 to 47 atoms): 14 to 48 s each on one H200.", "r²SCAN+rVV10 relaxation of the solid metal in our DFT code (2 atoms): 13 s on 8 vCPUs (AMD EPYC)."]}